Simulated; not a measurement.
{"property": "adsorption energy", "adsorbate": "NH3", "adsorbate_name": "ammonia", "adsorbate_formula": "H3N", "surface": "bare IrO₂(110)", "series": ["Adsorption of the hydrides of C, N, O and F on bare IrO₂(110), changing the element", "Adsorption of NHx on bare IrO₂(110), changing the number of H", "Adsorption of NH3 on the bare (110) faces of rutile oxides, changing the metal"], "definition": "The energy of the slab with one adsorbate, less those of the relaxed clean slab and the free adsorbate, so that a negative one means binding. It has no zero-point, thermal or spin–orbit term.", "method": "Plane-wave PAW DFT, with a dipole correction and Gaussian smearing of 0.2 eV, extrapolated to none. r²SCAN+rVV10 relaxed the slabs at a cutoff of 570 eV with a shifted 2×2 mesh, and their energies are single points with a Γ-centred 3×3 mesh. rev-vdW-DF2, vdW-DF2 and RPBE each relaxed the lowest structure and its references again, with no search of its own (so a looser form may be lower in it) and with the slab scaled to its own lattice, at 510 eV (570 for vdW-DF2). The free adsorbate is in a box, at Γ with 0.01 eV of smearing. The DFT code's cutoffs are the middle of a smooth edge, and its single points have its search for lower electronic states. The slab's runs have no spin.", "slab": "The slab was cut from the bulk crystal, with 3 trilayers. The lowest is held at the bulk's places. Its cell has 72 O and 36 Ir, and one adsorbate on one side, which is 0.83 per nm².", "search": "The learned potential PET-MAD with D3 and another learned potential proposed poses from 208 starts and 48 further moves. DFT took a few steps in 8 trials, and went on to relax 4. The search was for the whole molecule, and didn't look for its reactions, whose products may lie much lower. Starts were put in contact, so a barrier may lie between the gas and a structure here.", "known_errors": "Against 5 measured energies of small molecules on RuO₂, IrO₂ and TiN, r²SCAN+rVV10 failed our check. It missed them by 0.47 eV on average (41% of their mean), mostly binding too strongly. The other methods' errors in the energies were 31% in rev-vdW-DF2, 17% in vdW-DF2 and 36% in RPBE. Against the RPA on its own structures, on Cu, Ru, Mo and TiN, r²SCAN+rVV10 bound molecules more strongly by 0.42 eV on average (44%, in 38 cases), and atoms and radicals by 0.45 eV (12%, in 17). rev-vdW-DF2 did so by 21% and 13%. In 70 random cases, two searches that were at least as thorough as this one differed by over 0.05 eV in five (by up to 1.2 eV, or about 50%), and in a sixth only one of them found a minimum with the molecule whole. So a lower structure is missed in a few per cent or more. In 25 cases, 1.3 to 2 times the area moved the energy by 0.02 eV on average (1%), and 0.19 at most. On ten metallic faces two more held layers moved CO's and O's energies by 0.06 eV on average (2%), and by 0.13 at most.", "notes": ["This thin slab shears by about 0.2 Å across its rows, which a thick one may not."], "adsorption_energy_eV": {"r²SCAN+rVV10": -2.64, "rev-vdW-DF2": -2.46, "vdW-DF2": -2.13, "RPBE": -1.83}, "agreement": "The 4 functionals agree on the sign. They span 0.81 eV, or 31% of r²SCAN+rVV10's value.", "log10_of_the_desorption_rate_per_s": {"about": "Only an estimate, which takes the binding energy for the barrier. Its prefactor of 1e15 per second is assumed, and could be off by two or three powers of ten. Each 0.1 eV of error in the energy is about another, and r²SCAN+rVV10 mostly binds too strongly, so the true rate is probably higher, and may lie outside the range. A reaction may come first.", "150 °C": {"r²SCAN+rVV10": -16, "range_over_the_functionals": [-16, -7]}, "300 °C": {"r²SCAN+rVV10": -8, "range_over_the_functionals": [-8, -1]}}, "in_r²SCAN+rVV10": {"geometry": {"about": "A bond here is a distance within 0.4 Å of the sum of two covalent radii, or 0.3 Å with H.", "binding": "Its N is bonded to 1 Ir of the surface. It donates 1 hydrogen bond.", "bonds_to_the_surface": {"adsorbate N (which had bonds to 3 H) to surface Ir (which had 5 O among its neighbours)": {"ang": [2.07], "bond_index_ICOBI": [0.49]}}, "hydrogen_bonds_ang": [{"adsorbate N–H···O": 2.1}], "height_of_its_lowest_N_over_the_outermost_O_ang": 0.85, "its_most_changed_bonds_free_and_adsorbed_ang": {"N–H": [[1.013, 1.028], [1.013, 1.017], [1.013, 1.017]]}, "angles_free_and_adsorbed_deg": {"at its bonded N": [[106.4, 106.5, 106.5], [107.3, 109.8, 109.9]]}, "largest_move_in_the_slab_but_for_H_ang": {"O": 0.12}, "shortest_distance_to_its_periodic_images_ang": 9.94}, "parts_of_the_energy_eV": {"straining_the_slab": 0.1, "straining_the_adsorbate": 0.02, "joining_the_two_in_those_shapes": -2.76}, "rVV10's_term_within_the_whole_eV": -0.19, "bader_charges_e": {"net_on_the_adsorbate's_atoms": 0.27, "at_its_closest_bonds_before_and_after": {"adsorbate N (which had bonds to 3 H)": [-1.05, -1.05], "surface Ir (which had 5 O among its neighbours)": [1.64, 1.71]}}, "dipole_of_the_free_adsorbate_debye": 1.5, "work_function_clean_and_covered_eV": [6.08, 5.3], "d_band_centre_of_the_clean_site_from_the_fermi_level_eV": {"Ir": -1.92}, "vibrations": {"about": "Harmonic and unscaled. The slab is fixed. Modes against the surface are rough, and those under 100 cm⁻¹ aren't listed.", "free_per_cm": [3594, 3594, 3467, 1668, 1667, 1039], "adsorbed_per_cm": [3527, 3474, 3287, 1644, 1634, 1291, 830, 792, 482, 193, 167, 139], "change_of_zero_point_energy_on_adsorption_eV": 0.15}, "other_relaxed_structures": [{"binding": "Its N is bonded to 1 Ir of the surface.", "closest_bonds": ["adsorbate N (which had bonds to 3 H) to surface Ir (which had 5 O among its neighbours), 2.07 Å"], "energy_from_the_same_zero_eV": -2.62}], "structure": {"about": "In Å, from the slab's nearest atom, with z along the outward normal.", "cell_ang": [[11.395, 0.0, 0.0], [-4.374, 10.522, 0.0], [0.0, 0.0, 26.0]], "adsorbate": ["N -0.13 -0.19 2.06", "H -0.69 -1.03 2.24", "H -0.58 0.62 2.48", "H 0.79 -0.29 2.48"], "nearest_atoms_of_the_slab": ["Ir 0.00 0.00 0.00", "O -1.71 -2.56 1.22", "O 1.99 0.12 0.08", "O -0.65 1.89 0.08", "O 0.66 -1.89 -0.03", "O -2.00 -0.12 -0.03", "Ir -0.43 -3.51 0.04", "Ir -3.07 -1.75 0.04", "O 1.75 2.63 1.21", "Ir -2.64 1.76 -0.07", "Ir 2.64 -1.76 -0.07", "O 0.89 -4.35 1.20", "O -4.36 -0.85 1.20"]}}, "as_the_other_functionals_relaxed_it": {"rev-vdW-DF2": {"lattice_longer_by_percent": 0.6, "bond_from_its_N_to_Ir_ang": 2.08}, "vdW-DF2": {"lattice_longer_by_percent": 3.3, "bond_from_its_N_to_Ir_ang": 2.14}, "RPBE": {"lattice_longer_by_percent": 1.7, "binding": "Its N is bonded to 1 Ir of the surface.", "bond_from_its_N_to_Ir_ang": 2.11}}, "orbital_levels_from_the_vacuum_eV": {"about": "An empty level within 1.2 eV of the vacuum is left out.", "r²SCAN+rVV10": {"free_adsorbate": {"highest_filled": -6.49}}}, "runs_below": "They are those on the slab with its adsorbate, and any that ran out of memory. The references' had like inputs, and are left out with their warnings. The first steps were stopped after six on purpose, which the DFT code can call a failure.", "run_times": ["relaxations with a learned potential, and not DFT (112 atoms): 20 s on one shared H100.", "search for poses with the learned potential PET-MAD-S 1.6.0 and D3 (112 atoms): 674 s on 16 vCPUs (Intel Xeon).", "r²SCAN+rVV10 first steps from several poses in the DFT code, 2 runs (112 atoms): 845 to 954 s each on 8 vCPUs (AMD EPYC).", "r²SCAN+rVV10 relaxation, 4 runs (112 atoms): 132 to 349 s each on 8 vCPUs (AMD EPYC).", "r²SCAN+rVV10 forces at displaced structures, for vibrations, in the DFT code (112 atoms): 2,235 s on 8 vCPUs (AMD EPYC).", "run in the DFT code that needed more memory, 2 runs: 406 to 889 s each on 8 vCPUs (AMD EPYC).", "r²SCAN+rVV10 single point (112 atoms): 693 s on 16 vCPUs (AMD EPYC).", "r²SCAN+rVV10 single point (112 atoms): 530 s on 8 vCPUs (AMD EPYC).", "rev-vdW-DF2 relaxation (112 atoms): 192 s on 8 vCPUs (AMD EPYC).", "rev-vdW-DF2 single point (112 atoms): 143 s on 8 vCPUs (AMD EPYC).", "vdW-DF2 relaxation (112 atoms): 311 s on 8 vCPUs (Intel Xeon).", "vdW-DF2 single point (112 atoms): 81 s on 16 vCPUs (AMD EPYC).", "RPBE relaxation (112 atoms): 135 s on 8 vCPUs (AMD EPYC).", "RPBE single point (112 atoms): 187 s on 8 vCPUs (Intel Xeon)."]}